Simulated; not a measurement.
{"formula": "Sr2PdPt3Ge4", "space_group": "P-4m2", "property": "orbital make-up of the electronic states", "method": {"name": "r²SCAN, with Löwdin's projections of the states", "program": "our DFT code", "known_error": "In our tests on 61 crystals, our DFT code and VASP agreed within 0.05 eV on a centre and 1 point on a share nine times in ten, but another choice of orbitals often changes a share by 10 to 60% of itself, and typically moves a centre by 0.1 eV, or by 0.3 for an early metal's d and 0.7 for a metal's p."}, "notes": ["Our DFT code projects the states on free atoms' orbitals, made orthogonal by Löwdin's method, and our own script averages over energy, so counts and shares are approximate.", "A shell's centre is the mean energy of the middle 80% of its filled states, over all its element's atoms, and its marks are the means around their 10% and 90% points. Its count includes its share of the bonds, so a formally empty shell has one too.", "Energies are from the Fermi level, and states are counted down to −12 eV, or −17 for Ge 4s and Ge 4p. A shell may have gaps between its marks, so its centre is a mean and needn't be a level. Weight in a distant band can pull a mark far out, and the centre too.", "Densities of states are of both spins, and are converged to about 5%, except beside narrow peaks and in dips. Those at the Fermi level are averaged over about 0.1 eV, so beside a steep edge they take in its tail.", "The rest of the states lies in shells that aren't named, such as most elements' outer s, or in no orbital, as between the atoms. Most metals' empty p shells aren't projected on, so their neighbours' counts and shares take in part of that weight.", "The empty d shell of Sr is projected on for the shares, and not for the counts.", "The d shell of Sr is wide enough to take in part of the neighbours' states, so its weight at the Fermi level can be too high.", "These states are calculated without spin–orbit coupling, which would split Pt 5d."], "values": {"filled_shells": {"Pd 4d": {"electrons_per_atom": 9.3, "centre_eV": -3.46, "lower_mark_eV": -5.0, "upper_mark_eV": -1.9}, "Pt 5d": {"electrons_per_atom": 9.0, "centre_eV": -3.78, "lower_mark_eV": -5.5, "upper_mark_eV": -2.0}, "Ge 4s": {"electrons_per_atom": 1.5, "centre_eV": -8.93, "lower_mark_eV": -10.7, "upper_mark_eV": -2.4}, "Ge 4p": {"electrons_per_atom": 3.0, "centre_eV": -3.51, "lower_mark_eV": -6.2, "upper_mark_eV": -0.5}}, "states_at_the_fermi_level_per_eV_per_atom": 0.43, "mean_states_per_eV_per_atom_in_ranges_from_the_fermi_level": {"−1.5 to 0 eV": 0.47, "−0.3 to 0 eV": 0.5, "0 to 0.3 eV": 0.4, "0 to 1.5 eV": 0.39}, "shares_at_the_fermi_level_percent": {"Ge 4p": 41, "Pt 5d": 21, "Sr 4d": 18, "Pd 4d": 7, "Ge 4s": 5, "the rest": 8}, "states_at_the_fermi_level_per_eV_per_atom_of_its_element": {"Sr 4d": 0.39, "Pd 4d": 0.3, "Pt 5d": 0.3, "Ge 4s": 0.052, "Ge 4p": 0.44}}, "structure": {"cell": {"a": 4.429, "c": 10.031}, "sites": [["Sr", "2g", 0, 0.5, 0.2532], ["Pd", "1a", 0, 0, 0], ["Pt", "1b", 0.5, 0.5, 0], ["Pt", "2g", 0, 0.5, 0.6228], ["Ge", "1c", 0.5, 0.5, 0.5], ["Ge", "1d", 0, 0, 0.5], ["Ge", "2g", 0, 0.5, 0.8756]], "relaxed_in": "r²SCAN", "starting_structure": "a calculated one from the Alexandria database"}, "ground_state": {"method": "r²SCAN", "program": "our DFT code", "energy_above_hull_meV_per_atom": 0, "magnetic_order": "none"}, "notes_on_the_results": {"notes": ["Within 1.5 eV of the Fermi level the density of states, per eV and atom and averaged over about 0.1 eV, is highest (0.59) at −0.65 eV. Within 1.5 eV of the Fermi level it is lowest (0.24) at the upper end of that range."]}, "run_times": {"this_property": ["Our DFT code, r²SCAN single point with density of states, 2 runs (10 atoms, 256 k-points, 1,575-point k-mesh for the density of states): 34 to 38 s each on 16 vCPUs (AMD EPYC).", "Of these, the runs added for the analysis of the shells (methods run: r²SCAN) used 10 vCPU-minutes.", "Of these, the runs added for the analysis of the Fermi level (methods run: r²SCAN) used 9.1 vCPU-minutes.", "A calculation may also rest on runs that weren't added for it."]}}